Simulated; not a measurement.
{"formula": "CaMg30ZnO32", "space_group": "P4/mmm", "property": "band gap", "method": {"name": "HSE06, without phonons or spin–orbit coupling, but for the values that name the coupling", "program": "dft"}, "notes": ["Whether the gap is direct is left open, since the calculated cell is nearly 32 copies of a smaller one, whose bands it folds together."], "values": {"band_gap_eV": 6.19, "gap_type": null, "least_direct_gap_eV": null, "band_gap_with_spin_orbit_eV": 6.19}, "structure": {"cell": {"a": 8.459, "c": 8.461}, "sites": [["Ca", "1a", 0, 0, 0], ["Mg", "1b", 0, 0, 0.5], ["Mg", "1d", 0.5, 0.5, 0.5], ["Mg", "2e", 0, 0.5, 0.5], ["Mg", "2f", 0, 0.5, 0], ["Mg", "4j", 0.2531, 0.2531, 0], ["Mg", "4k", 0.2504, 0.2504, 0.5], ["Mg", "8s", 0.2531, 0, 0.253], ["Mg", "8t", 0.2504, 0.5, 0.2503], ["Zn", "1c", 0.5, 0.5, 0], ["O", "2g", 0, 0, 0.2626], ["O", "2h", 0.5, 0.5, 0.2537], ["O", "4i", 0, 0.5, 0.2523], ["O", "4l", 0.2625, 0, 0], ["O", "4m", 0.2521, 0, 0.5], ["O", "4n", 0.2494, 0.5, 0], ["O", "4o", 0.2504, 0.5, 0.5], ["O", "8r", 0.2502, 0.2502, 0.2497]], "relaxed_in": "r²SCAN", "starting_structure": "a calculated one from the Materials Project"}, "ground_state": {"method": "r²SCAN", "program": "dft", "energy_above_hull_meV_per_atom": 19, "band_gap_eV": 5.22, "magnetic_order": "none"}, "notes_on_the_results": {"notes": ["Spin–orbit coupling doesn't change the gap in r²SCAN on this structure, and so is taken not to change HSE06's."], "on_the_method": {"known_error": "In our tests on 19 crystals other than halides to which it gave over 6 eV, HSE06 missed the measured gap, mostly an edge of absorption, by 0.65 eV on average, and was usually too narrow."}}, "run_times": {"this_property": ["HSE06 single point with band energies (64 atoms, 3×3×3 k-mesh, bands at 6 k-points): 62 s on 32 vCPUs (AMD EPYC).", "r²SCAN+SOC single point with band energies (64 atoms, 3×3×3 k-mesh, with a search for the band edges over many further k-points): 44 s on 16 vCPUs (AMD EPYC).", "Together these used 45 vCPU-minutes.", "Of these, the runs added for a study of the band edges with spin–orbit coupling (methods run: r²SCAN+SOC) used 12 vCPU-minutes.", "A calculation may also rest on runs that weren't added for it."]}}